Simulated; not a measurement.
{"formula": "ScAlCO", "space_group": "P6_3mc", "property": "point defect", "of": {"defect": "C vacancy"}, "method": {"name": "HSE06 supercell at one k-point, with the atoms held where r²SCAN left them after a search in PBEsol, and corrected for its size", "program": "VASP 6.6.1, with our DFT code for the band gap and the permittivities, and pydefect 0.10.1 for the correction", "known_error": "Seven anion vacancies' levels were 0.5 eV from measured ones on average."}, "notes": ["Charges from +4 to −2 were calculated, in a supercell of 72 atoms whose images lie 9.7 Å apart. There, at one mean-value k-point, away from Γ, VASP relaxed 14 defect structures with PBEsol, and then, with r²SCAN, the best at each charge that the defect held. A relaxation stops, often at its first step in the second functional, once it is predicted to gain under 4 meV more in the first or 8 meV in the second, and that gain is counted. One that runs out of steps may have up to 50 meV left. The size correction (after Kumagai and Oba) uses a static permittivity of 13 to 22 by axis.", "Each charge's spin was chosen at a k-point that splits degenerate levels, and in PBEsol unless another came close there, so a higher one may be the true one.", "The remaining notes are on the crystal's structure and ground state.", "The gap in r²SCAN is typically 20 to 30% too narrow, by our tests."], "caution": "Some of these results are doubtful; see the notes after them.", "values": {"host_band_gap_eV": 2.17, "stable_charges": [2, 1, 0], "transition_levels": [{"charges": "+2/+1", "above_valence_band_eV": 1.77, "below_conduction_band_eV": 0.4}, {"charges": "+1/0", "above_valence_band_eV": null, "below_conduction_band_eV": null}]}, "structure": {"cell": {"a": 3.245, "c": 10.177}, "sites": [["Sc", "2b", "1/3", "2/3", 0], ["Al", "2a", 0, 0, 0.2167], ["C", "2b", "1/3", "2/3", 0.6381], ["O", "2a", 0, 0, 0.3932]], "relaxed_in": "r²SCAN", "starting_structure": "a calculated one from the Materials Project"}, "ground_state": {"method": "r²SCAN", "program": "our DFT code", "energy_above_hull_meV_per_atom": 0, "magnetic_order": "none"}, "notes_on_the_results": {"notes": ["VASP then ran HSE06 on five of the defect's structures and on the perfect cell, with the atoms held. Those are the states that were stable in r²SCAN or might become so, and the hybrid hasn't tested any other charge. The valence-band top is the perfect cell's highest level, moved by r²SCAN's step from its k-point to the true top, and the gap of 2.2 eV is HSE06's by our DFT code.", "A carrier that is widely spread in r²SCAN isn't shown to be localised in the hybrid. In so small a cell its exchange with itself and the size correction then make its level too deep, so that isn't settled.", "As the Fermi level rises through the gap, the defect's charge goes from +2 to +1, then 0. (+2/+1) lies 1.77 eV above the valence-band top and 0.40 eV below the conduction-band bottom. (+1/0) isn't settled, and came out 2.08 eV above the valence-band top and 0.09 eV below the conduction-band bottom. No negative state was found to be stable in the gap.", "Counting from the valence-band top, the study from r²SCAN's energies, in the same gap, has (+2/+1) at 1.60 eV; (+1/0) not settled.", "At a charge of +2, its 3 nearest Al (at first 2.04 Å away) move about 0.15 Å outwards, and its 3 nearest Sc (at first 2.34 Å away) move about 0.15 Å outwards. At a charge of +1, with one unpaired electron and 71% of the atoms' spin on four Sc, its 3 nearest Al (at first 2.04 Å away) move about 0.1 Å outwards, and its 3 nearest Sc (at first 2.34 Å away) move about 0.1 Å outwards. At a charge of 0, with two unpaired electrons and 57% of the atoms' spin on three Sc, its 3 nearest Al (at first 2.04 Å away) move about 0.1 Å outwards, and its 3 nearest Sc (at first 2.34 Å away) move about 0.05 Å outwards."]}, "run_times": {"this_property": ["Our DFT code, r²SCAN single point (8 atoms, 147 k-points): 4 s on 4 vCPUs (Intel Xeon 6975P-C).", "Our DFT code, HSE06 single point with band energies (8 atoms, 147 k-points, bands at 2 k-points): 23 s on 16 vCPUs (AMD EPYC).", "Our DFT code, r²SCAN single point with band energies (8 atoms, 243 k-points, bands at 4 k-points): 5 s on 4 vCPUs (AMD EPYC).", "Our DFT code, r²SCAN DFPT Γ-point phonons, permittivity and Born charges with their ground state (8 atoms, 243 k-points, 576-point k-mesh for the density and further k-points of its own for the field's response): 21 s on 16 vCPUs (AMD EPYC).", "pydefect, finite-size charge corrections, 19 runs: 2 to 4 s each on 4 vCPUs (AMD EPYC), summing to 50 s.", "Its runs, timed or not, include those on the perfect crystal, and the semilocal search for the defect's structures."]}}